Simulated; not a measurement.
{"formula": "Cu4Te5Se", "space_group": "Pmmn", "property": "orbital make-up of the electronic states", "method": {"name": "r²SCAN, with Löwdin's projections of the states", "program": "our DFT code", "known_error": "In our tests on 61 crystals, our DFT code and VASP agreed within 0.05 eV on a centre and 1 point on a share nine times in ten, but another choice of orbitals often changes a share by 10 to 60% of itself, and typically moves a centre by 0.1 eV, or by 0.3 for an early metal's d and 0.7 for a metal's p."}, "notes": ["Our DFT code projects the states on free atoms' orbitals, made orthogonal by Löwdin's method, and our own script averages over energy, so counts and shares are approximate.", "A shell's centre is the mean energy of the middle 80% of its filled states, over all its element's atoms, and its marks are the means around their 10% and 90% points. Its count includes its share of the bonds, so a formally empty shell has one too.", "Energies are from the Fermi level, and states are counted down to −12 eV, or −17 for Te 5s, Te 5p and Se 4p. A shell may have gaps between its marks, so its centre is a mean and needn't be a level. Weight in a distant band can pull a mark far out, and the centre too.", "Densities of states are of both spins, and are converged to about 5%, except beside narrow peaks and in dips. Those at the Fermi level are averaged over about 0.1 eV, so beside a steep edge they take in its tail.", "The rest of the states lies in shells that aren't named, such as most elements' outer s, or in no orbital, as between the atoms. Most metals' empty p shells aren't projected on, so their neighbours' counts and shares take in part of that weight.", "These states are calculated without spin–orbit coupling, which would split Se 4p and Te 5p."], "structure": {"origin_choice": 2, "cell": {"a": 8.085, "b": 8.811, "c": 6.737}, "sites": [["Cu", "4e", 0.25, 0.5099, 0.0059], ["Cu", "4f", 0.5147, 0.25, 0.5803], ["Te", "2a", 0.25, 0.25, 0.7879], ["Te", "8g", 0.0015, 0.593, 0.7554], ["Se", "2b", 0.25, 0.75, 0.2091]], "relaxed_in": "r²SCAN", "starting_structure": "a calculated one from the Alexandria database"}, "values": {"filled_shells": {"Cu 3d": {"electrons_per_atom": 9.7, "centre_eV": -2.87, "lower_mark_eV": -4.0, "upper_mark_eV": -1.7}, "Te 5s": {"electrons_per_atom": 1.9, "centre_eV": -11.51, "lower_mark_eV": -13.0, "upper_mark_eV": -6.6}, "Te 5p": {"electrons_per_atom": 4.3, "centre_eV": -3.22, "lower_mark_eV": -5.9, "upper_mark_eV": -0.6}, "Se 4p": {"electrons_per_atom": 4.8, "centre_eV": -3.3, "lower_mark_eV": -5.4, "upper_mark_eV": -0.7}}, "states_at_the_fermi_level_per_eV_per_atom": 0.58, "mean_states_per_eV_per_atom_in_ranges_from_the_fermi_level": {"−1.5 to 0 eV": 0.63, "−0.3 to 0 eV": 0.54, "0 to 0.3 eV": 0.58, "0 to 1.5 eV": 0.31}, "shares_at_the_fermi_level_percent": {"Te 5p": 61, "Cu 3d": 23, "Se 4p": 11, "Te 5s": 2, "the rest": 4}, "states_at_the_fermi_level_per_eV_per_atom_of_its_element": {"Cu 3d": 0.33, "Te 5s": 0.018, "Te 5p": 0.71, "Se 4p": 0.62}}, "ground_state": {"method": "r²SCAN", "program": "our DFT code", "energy_above_hull_meV_per_atom": 84, "magnetic_order": "none"}, "notes_on_the_results": {"notes": ["Within 1.5 eV of the Fermi level the density of states, per eV and atom and averaged over about 0.1 eV, is highest (0.94) at the lower end of that range. Within 1.5 eV of the Fermi level it is lowest (0.066) at +1.10 eV."]}, "run_times": {"this_property": ["Our DFT code, r²SCAN single point with density of states (20 atoms, 120 k-points, 640-point k-mesh for the density of states): 2.8 min on 16 vCPUs (Intel Xeon)."]}}